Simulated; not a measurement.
{"material": "amorphous SiO₂/largely crystalline HfO₂ with an oxide layer of Zr, at 10.9×10¹⁴ cations/cm²", "family": "thinner and thicker dipole layers between amorphous silica and largely crystalline hafnia", "design": {"dopant": "Zr", "codopant": null, "share": 50, "cations": 12}, "added_cations_1e14_per_cm2": {"Zr": 10.88}, "method": "Learned potentials made this structure. NEP89 quenched the two films, and PET-MAD relaxed them, and then, with every mass set to 25 u, melted the middle of the stack at 5000 K, held it at 3200 K for 4.5 ps, cooled it to 1400 K in 9 ps and then to 100 K, and relaxed it. r²SCAN at 500 eV (PAW, Γ point, dipole correction) then relaxed it for up to 12 steps, towards 0.12 eV/Å. Atoms tagged 0 stayed where the potentials put them, and those tagged 2 moved as one body. The undoped stacks' and crystalline oxides' values were calculated beforehand in the DFT code, with the same PAW files. A threshold shift is the vacuum step of a blank, which is the same stack with a layer of HfO₂, less this stack's. The blank's layer has as many cations as this one. What HSE06 adds to the blank is taken from a blank with eight. No cell was tested for whether bonds still join the silica to the hafnia.", "check_against_measurements": "At this dose the method failed its check. With La, Al and Y, mean shifts from the blank were 0.37 V off, where predicting no shift gives 0.29, though the three came out in the measured order. From the stack with no layer, which wasn't the check's zero, they were 0.20 V off. The measured values were interpolated or scaled from other doses, and the other elements and quantities are unchecked at this one. No measured shift was compared for Zr.", "limits": "There is no silicon channel, gate metal or fixed charge, and the layer was put at the interface by hand. The potentials have no explicit long-range electrostatics. PET-MAD's energies favour large dipoles more than r²SCAN's do, so it probably exaggerates differences between layers. The slab's free faces can set its gap. The melt's height is fixed by an assumed volume for each oxide, which the added thickness mostly repeats.", "note": "This is one small glass. Its step scatters from glass to glass by 0.6 to 1.2 V, depending on the layer, so only the mean of many is a prediction. A state's shares are as the DFT code divides it among the atoms, and another division would give other shares.", "zero_of_the_shifts": "The blank only adds HfO₂ to HfO₂, which should shift nothing, yet its vacuum step lies 0.41 ± 0.05 V from that of the stack with no layer, for an unknown cause. So the zero of these shifts is unsure by about that much, and those from the blank were mostly more negative than the measured ones. This layer's mean shift is negative from the blank and positive from the stack with no layer, so the calculation doesn't show which way it moves a threshold.", "threshold_shift_of_all_cells_V": {"mean": -0.118, "standard_error": 0.066, "cells": 128, "mean_from_the_stack_with_no_layer": 0.292}, "r2SCAN": {"vacuum_step_hafnia_less_silica_eV": -1.128, "slab_gap_eV": 4.069, "highest_filled_state_shares": {"O": 0.96, "Si": 0.02, "Hf": 0.0, "Zr": 0.02}, "lowest_empty_state_shares": {"O": 0.37, "Si": 0.01, "Hf": 0.04, "Zr": 0.58}, "threshold_shift_V": -0.436, "largest_force_left_eV_per_angstrom": 0.096, "dopants": {"Zr": {"effective_coordination_number": 5.85, "oxygen_bond_angstrom": 2.115, "share_of_its_oxygens_on_Si": 0.29, "share_of_its_oxygens_on_Hf": 0.39}}, "Si_O_Si_bridges": 43, "oxygens_on_one_Si": 10, "O_O_bonds": 0}, "structure_from_the_learned_potentials": {"cell_angstrom": [10.5, 10.5, 31.0], "elements": "O O O O O O Si O O O O O Si Si O O Si O O Si O O Si Si O O O Si O Si Si O O O O O Si O O O Si O O Si Si Si O Si Si Si Si Si O O Si Si O O O O O Si O O Si O O O O O O O Hf O Hf Hf O Hf Hf Hf O Hf O O O O O O O Hf Hf O Hf Hf O O O O Hf O O O Hf O O O O Hf O O O O O Hf O O O Hf Hf Hf O Hf O O O Hf Hf O O O O O O O O O O Hf Hf O O O Hf O O O O O O Zr O Zr O Zr Zr Zr O Zr O O O O O O Zr Zr O Zr O O Zr O O O O Zr O Zr O O", "tags": "110111010000111101000011111101010110011010100010111110011111100110000001211121212222122121212111212211212112111221112111122221221122122221211122111111111111111111111111111111111111", "positions_angstrom": [[10.286, 3.154, 11.86], [3.096, 9.721, 12.998], [5.738, 10.232, 6.599], [3.38, 6.716, 16.146], [5.124, 5.954, 14.109], [4.385, 1.922, 10.517], [6.43, 6.566, 7.828], [1.335, 5.28, 11.429], [1.25, 0.537, 7.712], [0.655, 1.933, 5.592], [3.642, 8.702, 7.038], [6.142, 5.999, 9.349], [6.976, 3.177, 14.143], [4.656, 6.02, 10.049], [10.103, 1.182, 9.324], [5.402, 8.343, 13.107], [0.728, 7.141, 8.229], [2.102, 2.354, 9.724], [9.621, 7.134, 5.682], [8.644, 1.46, 8.567], [10.139, 5.967, 7.986], [3.02, 0.403, 5.92], [5.625, 6.771, 12.84], [9.49, 10.166, 12.863], [7.164, 6.607, 12.379], [8.799, 0.897, 12.081], [9.716, 6.63, 11.74], [3.31, 3.123, 10.476], [0.461, 9.756, 5.487], [5.005, 0.126, 15.626], [0.999, 1.764, 8.749], [3.87, 4.545, 9.894], [2.16, 6.698, 7.576], [0.885, 7.323, 9.787], [7.762, 3.182, 12.667], [4.944, 6.432, 7.113], [1.363, 0.512, 6.096], [8.16, 2.388, 9.972], [8.67, 8.805, 12.539], [7.773, 0.113, 8.341], [3.984, 0.363, 10.137], [8.379, 9.39, 6.17], [2.098, 1.453, 14.486], [7.14, 9.61, 7.227], [4.124, 10.233, 6.977], [3.674, 7.267, 7.748], [1.711, 3.811, 17.78], [10.28, 2.947, 6.577], [0.745, 6.773, 11.283], [8.615, 7.196, 12.79], [1.92, 9.485, 11.918], [8.757, 2.437, 11.576], [2.655, 3.207, 11.998], [0.056, 8.493, 7.633], [9.87, 8.713, 6.18], [4.709, 9.739, 12.788], [0.53, 10.169, 12.327], [1.656, 7.88, 12.033], [5.364, 3.096, 13.882], [8.948, 6.679, 14.265], [9.445, 10.292, 14.47], [9.252, 5.818, 6.63], [8.962, 2.128, 7.115], [4.698, 6.277, 11.609], [1.144, 3.96, 12.358], [9.746, 4.379, 5.986], [3.961, 7.389, 9.343], [6.796, 8.162, 7.891], [7.65, 5.815, 7.035], [4.055, 0.388, 8.47], [0.745, 3.134, 7.892], [2.516, 10.194, 10.537], [5.217, 6.81, 23.983], [8.733, 9.676, 21.596], [5.206, 0.324, 19.702], [8.701, 5.896, 20.044], [5.216, 2.926, 25.456], [6.988, 8.582, 21.403], [3.466, 4.222, 25.086], [1.718, 0.719, 20.065], [1.717, 2.927, 25.459], [6.968, 9.473, 25.084], [10.467, 0.443, 23.698], [6.966, 2.972, 23.502], [5.148, 9.157, 18.373], [5.219, 8.178, 25.454], [5.216, 0.119, 25.508], [3.314, 9.99, 19.799], [3.464, 2.972, 23.502], [1.749, 5.878, 20.123], [3.466, 9.473, 25.084], [7.047, 2.033, 20.013], [6.964, 4.222, 25.086], [10.458, 3.336, 21.382], [4.165, 1.566, 15.962], [10.496, 2.132, 19.684], [3.466, 0.444, 23.694], [5.357, 1.618, 18.176], [8.714, 6.809, 23.984], [10.47, 8.223, 23.498], [1.68, 9.701, 21.615], [8.87, 1.822, 21.807], [10.467, 9.47, 25.085], [5.239, 9.651, 21.486], [3.468, 5.695, 23.697], [10.441, 7.365, 19.827], [1.678, 1.849, 21.774], [1.716, 6.808, 23.982], [7.536, 1.97, 15.127], [8.694, 6.651, 18.027], [8.659, 4.381, 21.531], [8.717, 8.178, 25.455], [8.716, 0.119, 25.513], [6.861, 3.343, 21.499], [3.514, 4.759, 19.755], [5.125, 6.648, 18.017], [10.467, 2.97, 23.504], [8.761, 0.694, 20.08], [10.47, 8.62, 21.418], [3.527, 3.292, 21.401], [10.483, 10.039, 19.724], [5.218, 1.559, 23.984], [3.468, 8.222, 23.499], [1.716, 5.368, 25.509], [5.216, 5.368, 25.511], [5.165, 5.981, 20.053], [1.716, 1.559, 23.986], [8.718, 2.928, 25.459], [5.215, 7.128, 21.789], [5.204, 4.492, 21.601], [8.713, 5.368, 25.512], [6.965, 5.695, 23.696], [1.744, 4.376, 21.583], [6.97, 8.223, 23.499], [1.716, 8.177, 25.453], [6.969, 0.447, 23.696], [1.717, 0.118, 25.512], [3.441, 8.617, 21.424], [10.465, 4.222, 25.088], [3.788, 9.604, 16.091], [1.704, 7.116, 21.798], [8.697, 7.087, 21.769], [8.718, 1.56, 23.987], [10.464, 5.695, 23.698], [0.119, 6.829, 16.207], [5.187, 0.233, 13.987], [10.481, 1.245, 16.426], [7.252, 4.502, 15.111], [1.553, 9.078, 17.254], [6.909, 8.214, 17.8], [10.459, 4.83, 19.842], [1.938, 0.355, 16.129], [1.562, 4.216, 13.9], [5.227, 5.66, 16.063], [3.672, 2.789, 17.694], [8.466, 0.451, 16.063], [10.379, 4.311, 16.047], [6.976, 3.03, 18.207], [5.403, 4.022, 17.377], [3.435, 2.091, 19.799], [6.445, 10.142, 16.25], [6.872, 6.933, 16.224], [2.194, 1.231, 17.87], [5.188, 1.918, 21.841], [10.409, 7.992, 17.803], [1.645, 5.349, 16.363], [3.369, 4.103, 15.874], [10.322, 2.893, 17.581], [3.432, 7.346, 19.855], [4.993, 10.105, 11.202], [3.435, 8.042, 17.688], [6.958, 7.306, 19.81], [8.454, 1.465, 17.988], [8.754, 9.168, 17.296], [8.603, 4.047, 17.698], [8.756, 5.715, 16.001], [7.136, 9.944, 19.695], [3.356, 2.933, 14.2], [1.751, 6.533, 18.128], [6.879, 4.673, 19.696]]}, "structure_after_r2SCAN": {"cell_angstrom": [10.5, 10.5, 31.0], "elements": "O O O O O O Si O O O O O Si Si O O Si O O Si O O Si Si O O O Si O Si Si O O O O O Si O O O Si O O Si Si Si O Si Si Si Si Si O O Si Si O O O O O Si O O Si O O O O O O O Hf O Hf Hf O Hf Hf Hf O Hf O O O O O O O Hf Hf O Hf Hf O O O O Hf O O O Hf O O O O Hf O O O O O Hf O O O Hf Hf Hf O Hf O O O Hf Hf O O O O O O O O O O Hf Hf O O O Hf O O O O O O Zr O Zr O Zr Zr Zr O Zr O O O O O O Zr Zr O Zr O O Zr O O O O Zr O Zr O O", "tags": "110111010000111101000011111101010110011010100010111110011111100110000001211121212222122121212111212211212112111221112111122221221122122221211122111111111111111111111111111111111111", "positions_angstrom": [[10.368, 3.266, 11.729], [3.114, 9.803, 12.938], [5.738, 10.232, 6.599], [3.44, 6.994, 15.866], [5.239, 5.97, 13.93], [4.406, 1.934, 10.497], [6.43, 6.566, 7.828], [1.371, 5.397, 11.287], [1.25, 0.537, 7.712], [0.655, 1.933, 5.592], [3.642, 8.702, 7.038], [6.142, 5.999, 9.349], [7.056, 3.38, 13.934], [4.646, 6.015, 10.002], [10.105, 1.175, 9.327], [5.36, 8.398, 13.071], [0.728, 7.141, 8.229], [2.141, 2.339, 9.678], [9.621, 7.134, 5.682], [8.644, 1.46, 8.567], [10.139, 5.967, 7.986], [3.02, 0.403, 5.92], [5.634, 6.861, 12.685], [9.51, 10.289, 12.692], [7.135, 6.796, 12.099], [8.826, 1.07, 11.999], [9.702, 6.701, 11.56], [3.345, 3.139, 10.387], [0.461, 9.756, 5.487], [5.083, 0.387, 15.415], [0.999, 1.764, 8.749], [3.896, 4.544, 9.775], [2.16, 6.698, 7.576], [0.95, 7.462, 9.75], [7.867, 3.43, 12.488], [4.944, 6.432, 7.113], [1.363, 0.512, 6.096], [8.194, 2.487, 9.874], [8.696, 8.96, 12.25], [7.773, 0.113, 8.341], [3.994, 0.379, 10.104], [8.379, 9.39, 6.17], [2.22, 1.686, 14.215], [7.14, 9.61, 7.227], [4.124, 10.233, 6.977], [3.674, 7.267, 7.748], [1.769, 4.12, 17.463], [10.28, 2.947, 6.577], [0.755, 6.878, 11.218], [8.588, 7.36, 12.535], [1.926, 9.557, 11.872], [8.825, 2.591, 11.457], [2.689, 3.335, 11.882], [0.056, 8.493, 7.633], [9.87, 8.713, 6.18], [4.725, 9.805, 12.697], [0.56, 10.315, 12.201], [1.602, 7.968, 12.058], [5.472, 3.252, 13.587], [8.889, 6.899, 14.024], [9.48, 10.341, 14.298], [9.252, 5.818, 6.63], [8.962, 2.128, 7.115], [4.632, 6.298, 11.552], [1.196, 4.1, 12.239], [9.746, 4.379, 5.986], [3.961, 7.389, 9.343], [6.796, 8.162, 7.891], [7.65, 5.815, 7.035], [4.055, 0.388, 8.47], [0.745, 3.134, 7.892], [2.53, 10.212, 10.481], [5.294, 7.259, 23.663], [8.814, 10.085, 21.299], [5.31, 0.664, 19.401], [8.77, 6.266, 19.754], [5.293, 3.375, 25.137], [7.082, 8.974, 21.086], [3.544, 4.671, 24.767], [1.797, 1.116, 19.776], [1.794, 3.375, 25.139], [7.045, 9.922, 24.764], [10.544, 0.892, 23.378], [7.044, 3.421, 23.182], [5.21, 9.466, 18.135], [5.296, 8.627, 25.134], [5.294, 0.567, 25.189], [3.399, 10.406, 19.51], [3.542, 3.42, 23.182], [1.809, 6.279, 19.83], [3.544, 9.921, 24.764], [7.133, 2.4, 19.705], [7.042, 4.671, 24.767], [10.534, 3.747, 21.068], [4.305, 1.856, 15.681], [10.577, 2.521, 19.379], [3.544, 0.893, 23.375], [5.442, 1.927, 17.874], [8.792, 7.257, 23.665], [10.547, 8.672, 23.178], [1.763, 10.126, 21.318], [8.949, 2.241, 21.494], [10.544, 9.919, 24.766], [5.332, 10.048, 21.194], [3.545, 6.144, 23.378], [10.512, 7.748, 19.523], [1.758, 2.278, 21.466], [1.794, 7.257, 23.662], [7.593, 2.142, 14.87], [8.781, 6.93, 17.73], [8.726, 4.789, 21.233], [8.794, 8.626, 25.136], [8.794, 0.568, 25.194], [6.929, 3.741, 21.17], [3.567, 5.172, 19.481], [5.167, 7.0, 17.753], [10.545, 3.419, 23.185], [8.847, 1.071, 19.788], [10.557, 9.031, 21.097], [3.588, 3.714, 21.083], [10.572, 10.44, 19.441], [5.295, 2.008, 23.664], [3.545, 8.67, 23.18], [1.794, 5.817, 25.19], [5.294, 5.817, 25.191], [5.235, 6.363, 19.769], [1.794, 2.007, 23.666], [8.795, 3.376, 25.139], [5.282, 7.542, 21.473], [5.278, 4.901, 21.304], [8.79, 5.817, 25.193], [7.042, 6.143, 23.377], [1.81, 4.803, 21.298], [7.048, 8.672, 23.179], [1.794, 8.626, 25.133], [7.046, 0.895, 23.376], [1.795, 0.566, 25.192], [3.517, 9.032, 21.109], [10.543, 4.671, 24.768], [3.853, 9.896, 15.88], [1.774, 7.551, 21.492], [8.774, 7.505, 21.461], [8.796, 2.009, 23.668], [10.542, 6.143, 23.379], [0.173, 7.073, 15.867], [5.27, 0.371, 13.782], [10.537, 1.516, 16.109], [7.33, 4.652, 14.957], [1.592, 9.358, 16.937], [6.95, 8.535, 17.5], [10.535, 5.219, 19.552], [1.947, 0.611, 15.847], [1.645, 4.454, 13.752], [5.255, 5.934, 15.889], [3.733, 3.079, 17.407], [8.55, 0.674, 15.839], [10.416, 4.559, 15.746], [7.053, 3.349, 17.899], [5.434, 4.354, 17.213], [3.476, 2.511, 19.475], [6.514, 10.374, 16.045], [6.915, 7.184, 15.979], [2.238, 1.538, 17.555], [5.258, 2.34, 21.516], [10.485, 8.227, 17.471], [1.7, 5.599, 16.017], [3.48, 4.368, 15.628], [10.395, 3.172, 17.275], [3.469, 7.747, 19.546], [5.02, 10.093, 11.108], [3.483, 8.348, 17.399], [7.043, 7.668, 19.509], [8.551, 1.77, 17.701], [8.824, 9.444, 17.052], [8.702, 4.348, 17.474], [8.799, 5.954, 15.766], [7.229, 10.307, 19.387], [3.504, 3.162, 13.99], [1.79, 6.844, 17.808], [6.942, 5.045, 19.394]]}, "run_times": ["melt and quench of 2 cells with the learned potential PET-MAD, 64 runs (180 atoms): 3,702 to 5,894 s each on 4 vCPUs (AMD EPYC, Intel Xeon).", "r²SCAN relaxation, 128 runs (180 atoms): 91 to 1,520 s each on 16 vCPUs (AMD EPYC, Intel Xeon).", "HSE06 single point, 4 runs (180 atoms): 464 to 622 s each on 16 vCPUs (AMD EPYC)."]}